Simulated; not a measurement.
{"formula": "LaLu3S6", "space_group": "P2_1/m", "property": "spin–orbit splittings at the band edges", "method": {"name": "r²SCAN with spin–orbit coupling", "program": "dft", "known_error": "In our tests on 11 semiconductors with no atom heavier than tellurium, r²SCAN's split-off energies were typically 5% under the measured ones (in Carrier and Wei, arXiv:cond-mat/0403409), while its gaps are usually too narrow, and its spin splittings have had only one test against measurement (Sakano et al., arXiv:1205.3005)."}, "notes": ["The bands, and so the gap, were made self-consistent with spin–orbit coupling, with no atom moved.", "The crystal has an inversion, which with time reversal keeps every level twofold, so no band's spins are split.", "The remaining notes are on the crystal's structure and ground state.", "The gap in r²SCAN is typically 20 to 30% too narrow, by our tests."], "values": {"r²SCAN_gap_without_the_coupling_eV": 1.31, "r²SCAN_gap_with_the_coupling_eV": 1.3, "valence_top_at": "Γ", "conduction_bottom_at": "Γ", "valence_spin_splitting_meV": 0, "valence_spin_splitting_coefficient_α_eV_Å": 0, "conduction_spin_splitting_meV": 0, "conduction_spin_splitting_coefficient_α_eV_Å": 0}, "structure": {"cell": {"a": 10.967, "b": 3.946, "c": 11.205, "beta": 109.06}, "sites": [["La", "2e", 0.0523, 0.25, 0.1974], ["Lu", "2e", 0.1614, 0.25, 0.589], ["Lu", "2e", 0.4468, 0.25, 0.3343], ["Lu", "2e", 0.6783, 0.25, 0.0002], ["S", "2e", 0.1234, 0.25, 0.9639], ["S", "2e", 0.3915, 0.25, 0.5555], ["S", "2e", 0.4778, 0.25, 0.1114], ["S", "2e", 0.7267, 0.25, 0.7684], ["S", "2e", 0.7994, 0.25, 0.2513], ["S", "2e", 0.9183, 0.25, 0.5893]], "relaxed_in": "r²SCAN", "starting_structure": "a calculated one from the Materials Project"}, "ground_state": {"method": "r²SCAN", "program": "dft", "energy_above_hull_meV_per_atom": 0, "magnetic_order": "none"}, "notes_on_the_results": {"notes": ["Without the coupling, neither edge is a threefold level that lies clear of the other bands, so no split-off energy is given."]}, "run_times": {"this_property": ["r²SCAN+SOC single point with band energies (20 atoms, 24 k-points, with a search for the band edges over many further k-points): 48 s on 16 vCPUs (AMD EPYC)."]}}